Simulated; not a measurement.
{"formula": "Y2CuGe", "space_group": "Amm2", "property": "relaxed structure and formation energy", "method": {"name": "r²SCAN", "program": "dft", "known_error": "On alloys and other crystals with few anions or none in our tests, it missed measured formation enthalpies by 0.05 eV per atom and volumes by 1.5% on average. Its competing phases and elements may have used any of our builds. Put on one zero, their energies agreed within 0.13 meV per atom in nine of ten, but about one magnetic run in fifty ended in another state."}, "notes": ["A learned potential took the relaxation's first steps, and DFT finished it. No distortion of lower symmetry was looked for, except any that an order of spins or orbitals brings, so the crystal may be unstable against one.", "The hull is built from a list of measured and predicted phases of these elements, in the same method. Most of those were relaxed by a learned potential and then loosely by DFT, which in a few left the potential's cell as it was.", "In our tests the cohesive energies of 22 transition metals missed by 0.4 eV per atom on average, and a compound carries its elements' errors in proportion.", "The states at the Fermi level are averaged over about 0.1 eV.", "A label such as Y1 counts that element's sites, in the structure's order.", "The formation energy is relative to hcp Y (ferromagnetic in r²SCAN, unlike the real metal; the moments lower that metal by about 40 meV per Y atom), fcc Cu and diamond Ge."], "structure": {"cell": {"a": 4.126, "b": 4.073, "c": 10.747}, "sites": [["Y", "2a", 0, 0, 0], ["Y", "2b", 0.5, 0, 0.2764], ["Cu", "2a", 0, 0, 0.7108], ["Ge", "2b", 0.5, 0, 0.5635]], "relaxed_in": "r²SCAN", "before_relaxation": {"source": "a calculated one from the Open Quantum Materials Database", "space_group": "Amm2", "cell": {"a": 4.163, "b": 4.063, "c": 10.786}, "sites": [["Y", "2a", 0, 0, 0], ["Y", "2b", 0.5, 0, 0.2776], ["Cu", "2a", 0, 0, 0.7124], ["Ge", "2b", 0.5, 0, 0.5628]]}}, "values": {"formation_energy_eV_per_atom": -0.659, "energy_above_hull_meV_per_atom": 37, "cohesive_energy_eV_per_atom": 4.66, "band_gap_eV": 0.0, "states_at_fermi_level_per_eV_per_atom": 0.5, "unenhanced_sommerfeld_coefficient_mJ_per_K2_per_mol_of_atoms": 1.18, "density_g_per_cm3": 5.77, "volume_Å3_per_atom": 22.58, "magnetic_order": "none", "dimensions_of_bonding": 3, "is_polar": true, "nearest_neighbours_Å": {"Cu–Ge": 2.6, "Y–Cu": 2.98, "Y–Ge": 2.98}, "neighbours": {"Y1": "4 Ge at 2.98 Å, 3 Cu (2 at 3.05 and 1 at 3.11 Å) and 6 Y (2 at 3.62 and 4 at 3.77 Å)", "Y2": "4 Cu at 2.98 Å, 3 Ge (2 at 3.06 and 1 at 3.09 Å) and 6 Y (2 at 3.62 and 4 at 3.77 Å)", "Cu": "2 Ge at 2.60 Å (105° apart) and 7 Y (4 at 2.98, 2 at 3.05 and 1 at 3.11 Å)", "Ge": "2 Cu at 2.60 Å (105° apart) and 7 Y (4 at 2.98, 2 at 3.06 and 1 at 3.09 Å)"}, "lowest_mixture_of_other_formulas": [{"formula": "YCu2", "space_group": "Imma", "share_of_atoms": 0.375, "formation_energy_eV_per_atom": -0.244, "structure_is_from": "the Materials Project"}, {"formula": "Y5Ge3", "space_group": "P6_3/mcm", "share_of_atoms": 0.333, "formation_energy_eV_per_atom": -0.927, "structure_is_from": "the Materials Project"}, {"formula": "Y4Ge3", "space_group": "I-43d", "share_of_atoms": 0.292, "formation_energy_eV_per_atom": -1.013, "structure_is_by_analogy": true}], "energy_above_that_mixture_meV_per_atom": 37}, "notes_on_the_results": {"notes": ["Learned potentials relaxed some other structures of this formula and put them higher, and DFT didn't calculate them. The nearest is in space group Fm-3m, and is estimated to lie about 120 meV per atom higher.", "The relaxed crystal is itself among the listed phases, one from OQMD.", "No lower state came from starting with parallel or opposed spins."]}, "run_times": {"relaxation_and_ground_state": ["The learned potential PET-MAD, first guess at the structure, which DFT may not use (4 atoms): 10 s on 4 vCPUs (AMD EPYC).", "r²SCAN single point, 11 runs: from 4 s (4 atoms, 480 k-points, light settings) to 2.2 min (8 atoms, 240 k-points, spin-polarised, light settings) on 4 vCPUs, summing to 6.8 min.", "r²SCAN relaxation (4 atoms, 400 k-points, 5 steps): 14 s on 4 vCPUs (AMD EPYC).", "r²SCAN relaxation (4 atoms, 2,304 k-points, 4 steps): 12 s on 16 vCPUs (AMD EPYC 9R45).", "r²SCAN single point with band energies (4 atoms, 480 k-points, bands at 375 k-points): 29 s on 4 vCPUs (Intel Xeon Platinum 8488C).", "Together these used 34 vCPU-minutes."]}}